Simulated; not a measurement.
{"formula": "Y3Zn3In2", "space_group": "Cmcm", "property": "relaxed structure and formation energy", "method": {"name": "r²SCAN", "program": "dft", "known_error": "On alloys and other crystals with few anions or none in our tests, it missed measured formation enthalpies by 0.05 eV per atom and volumes by 1.5% on average. Its competing phases and elements may have used any of our builds. Put on one zero, their energies agreed within 0.13 meV per atom in nine of ten, but about one magnetic run in fifty ended in another state."}, "notes": ["The hull is built from a list of measured and predicted phases of these elements, in the same method. Most of those were relaxed by a learned potential and then loosely by DFT, which in a few left the potential's cell as it was.", "In our tests the cohesive energies of 22 transition metals missed by 0.4 eV per atom on average, and a compound carries its elements' errors in proportion.", "The states at the Fermi level are averaged over about 0.1 eV.", "A label such as Y1 counts that element's sites, in the structure's order.", "The formation energy is relative to hcp Y (ferromagnetic in r²SCAN, unlike the real metal; the moments lower that metal by about 40 meV per Y atom), hcp Zn and tetragonal In.", "Our list of phases has no other structure of this formula, so none was compared."], "caution": "Some of these results are doubtful; see the notes after them.", "values": {"formation_energy_eV_per_atom": -0.498, "energy_above_hull_meV_per_atom": 56, "cohesive_energy_eV_per_atom": 3.19, "band_gap_eV": 0.0, "states_at_fermi_level_per_eV_per_atom": 0.61, "unenhanced_sommerfeld_coefficient_mJ_per_K2_per_mol_of_atoms": 1.44, "density_g_per_cm3": 6.3, "volume_Å3_per_atom": 22.81, "magnetic_order": "ferromagnetic", "kind_of_order_is_decided_in_this_method": false, "net_moment_μB_per_formula_unit": 0.59, "dimensions_of_bonding": 3, "is_polar": false, "nearest_neighbours_Å": {"Zn–Zn": 2.49, "Zn–In": 2.68, "Y–Zn": 3.07}, "neighbours": {"Y1": "5 Zn (3 at 3.16 and 2 at 3.29 Å), 4 In at 3.29 Å and 6 Y (2 at 3.76 and 4 at 3.82 Å)", "Y2": "6 Zn (2 at 3.07, 2 at 3.16 and 2 at 3.19 Å), 4 In (3 at 3.25 and 1 at 3.44 Å) and 4 Y (1 at 3.76, 1 at 3.81 and 2 at 3.82 Å) [1 more Zn at 3.80 Å]", "Zn1": "2 In at 2.79 Å and 7 Y (4 at 3.07, 1 at 3.16 and 2 at 3.29 Å)", "Zn2": "1 Zn at 2.49 Å, 3 In (2 at 2.68 and 1 at 2.86 Å) and 5 Y (3 at 3.16 and 2 at 3.19 Å)", "In": "4 Zn (2 at 2.68, 1 at 2.79 and 1 at 2.86 Å) and 6 Y (3 at 3.25, 2 at 3.29 and 1 at 3.44 Å)"}, "shortest_distances_of_other_pairs_Å": {"In–In": 3.66}, "lowest_mixture_of_other_formulas": [{"formula": "YZnIn", "space_group": "P6_3mc", "share_of_atoms": 0.562, "formation_energy_eV_per_atom": -0.593, "structure_is_by_analogy": true}, {"formula": "YZn2", "space_group": "Imma", "share_of_atoms": 0.281, "formation_energy_eV_per_atom": -0.453, "structure_is_by_analogy": true}, {"formula": "Y3In2", "space_group": "I4/mcm", "share_of_atoms": 0.156, "formation_energy_eV_per_atom": -0.592, "structure_is_by_analogy": true}], "energy_above_that_mixture_meV_per_atom": 56}, "structure": {"cell": {"a": 4.433, "b": 11.198, "c": 14.702}, "sites": [["Y", "4c", 0, 0.1377, 0.25], ["Y", "8f", 0, 0.4229, 0.1154], ["Zn", "4c", 0, 0.855, 0.25], ["Zn", "8f", 0, 0.1, 0.037], ["In", "8f", 0, 0.2881, 0.5947]], "relaxed_in": "r²SCAN", "before_relaxation": {"source": "a guess, made by putting other elements into a known structure and scaling its cell", "space_group": "Cmcm", "cell": {"a": 4.497, "b": 11.004, "c": 14.918}, "sites": [["Y", "4c", 0, 0.1305, 0.25], ["Y", "8f", 0, 0.4148, 0.1109], ["Zn", "4c", 0, 0.8399, 0.25], ["Zn", "8f", 0, 0.1108, 0.0367], ["In", "8f", 0, 0.2922, 0.596]]}}, "notes_on_the_results": {"notes": ["DFT reaches this structure both by itself and after a learned potential has taken the relaxation's first steps. No distortion of lower symmetry was looked for, except any that an order of spins or orbitals brings, so the crystal may be unstable against one.", "The magnetic order is undecided, since a rougher run with opposed spins, which are slight within the atomic spheres, ended near or below parallel spins and wasn't followed up. DFT often gives a metal weak moments that the real one lacks, so this one's may not be real."]}, "run_times": {"relaxation_and_ground_state": ["The learned potential PET-MAD, first guess at the structure, which DFT may not use (16 atoms): 11 s on 4 vCPUs (AMD EPYC).", "r²SCAN single point, 3 runs (16 atoms): from 12 s (96 k-points, light settings) to 55 s (24 k-points, spin-polarised) on 4 vCPUs (Intel Xeon), summing to 1.9 min.", "r²SCAN single point, 10 runs: from 7 s (16 atoms, 96 k-points, spin-polarised, light settings) to 59 s (32 atoms, 48 k-points, spin-polarised, light settings) on 16 vCPUs, summing to 3.7 min.", "r²SCAN relaxation, 5 runs (16 atoms): from 9 s (120 k-points, 6 steps) to 60 s (288 k-points, spin-polarised, 4 steps) on 16 vCPUs, summing to 2.6 min.", "r²SCAN single point with band energies (16 atoms, 288 k-points, bands at 150 k-points, spin-polarised): 2.4 min on 16 vCPUs (Intel Xeon).", "Together these used 2.5 vCPU-hours."]}}